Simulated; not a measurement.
{"formula": "GdRu4Sn6", "space_group": "I-42m", "property": "magnetic moments under pressure", "method": {"name": "r²SCAN, from cells of slightly less and more volume with the shape and atoms relaxed, at 0 K", "program": "dft", "known_error": "In our tests of r²SCAN on three strongly magnetic metals, the net moment's fall with pressure was within 12% of the measured one in two of them, but three times too small in YFe₂, and in 29 crystals whose d ln m/d ln V was 1 or more, another meta-GGA found no magnetic order in half, and typically differed by a factor of two in the rest."}, "notes": ["The values leave out spin–orbit coupling.", "The remaining notes are on the crystal's structure and ground state.", "r²SCAN can choose the wrong magnetic order in a metal."], "caution": "The crystal's structure or ground state is in some doubt; see the notes after the results.", "values": {"log_moment_slope_with_log_volume": 0.09, "hydrostatic_bulk_modulus_GPa": 130}, "structure": {"cell": {"a": 6.876, "c": 9.801}, "sites": [["Gd", "2a", 0, 0, 0], ["Ru", "8i", 0.1737, 0.1737, 0.4224], ["Sn", "4c", 0, 0.5, 0], ["Sn", "8i", 0.175, 0.175, 0.7058]], "relaxed_in": "r²SCAN", "starting_structure": "a calculated one from the Materials Project"}, "ground_state": {"method": "r²SCAN", "program": "dft", "energy_above_hull_meV_per_atom": 0, "magnetic_order": "antiferromagnetic", "kind_of_order_is_decided_in_this_method": false}, "notes_on_the_results": {"notes": ["With 2% less and more volume (steps of 0.02 in ln V), and the shape and atoms relaxed, in the same magnetic order, the pressure changes by +2.72 and −2.47 GPa, which is a bulk modulus of 130 GPa. Each 1% of volume changes a by 0.35% and c by 0.31%.", "The integral of the spin density's size, which is 0.68 μB per atom, changes by −0.16% when squeezed and by +0.18% when stretched, so d ln m/d ln V is 0.09.", "The remaining notes are on the crystal's structure and ground state.", "The magnetic order is undecided, since the lowest states are too close to rank with confidence."]}, "run_times": {"this_property": ["r²SCAN relaxation in a fixed cell, 6 runs (22 atoms, 192 k-points, spin-polarised): from 59 s (2 steps) to 2.2 min (4 steps) on 16 vCPUs (AMD EPYC), summing to 10 min."]}}